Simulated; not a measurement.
{"formula": "BaPdSi3", "space_group": "I4mm", "property": "orbital make-up of the electronic states", "method": {"name": "r²SCAN, with Löwdin's projections of the states", "program": "our DFT code", "known_error": "In our tests on 61 crystals, our DFT code and VASP agreed within 0.05 eV on a centre and 1 point on a share nine times in ten, but another choice of orbitals often changes a share by 10 to 60% of itself, and typically moves a centre by 0.1 eV, or by 0.3 for an early metal's d and 0.7 for a metal's p."}, "notes": ["Our DFT code projects the states on free atoms' orbitals, made orthogonal by Löwdin's method, and our own script averages over energy, so counts and shares are approximate.", "A shell's centre is the mean energy of the middle 80% of its filled states, over all its element's atoms, and its marks are the means around their 10% and 90% points. Its count includes its share of the bonds, so a formally empty shell has one too.", "Energies are from the Fermi level, and states are counted down to −12 eV, or −17 for Ba 5p and Si 3p. A shell may have gaps between its marks, so its centre is a mean and needn't be a level. Weight in a distant band can pull a mark far out, and the centre too.", "Densities of states are of both spins, and are converged to about 5%, except beside narrow peaks and in dips. Those at the Fermi level are averaged over about 0.1 eV, so beside a steep edge they take in its tail.", "The rest of the states lies in shells that aren't named, such as most elements' outer s, or in no orbital, as between the atoms. Most metals' empty p shells aren't projected on, so their neighbours' counts and shares take in part of that weight.", "The empty d shell of Ba is projected on for the shares, and not for the counts.", "The d shell of Ba is wide enough to take in part of the neighbours' states, so its weight at the Fermi level can be too high.", "These states are calculated without spin–orbit coupling, which would split Ba 5p."], "values": {"filled_shells": {"Ba 5p": {"electrons_per_atom": 5.9, "centre_eV": -13.17, "lower_mark_eV": -13.5, "upper_mark_eV": -10.8}, "Pd 4d": {"electrons_per_atom": 9.3, "centre_eV": -3.88, "lower_mark_eV": -5.4, "upper_mark_eV": -2.2}, "Si 3p": {"electrons_per_atom": 2.9, "centre_eV": -3.41, "lower_mark_eV": -8.8, "upper_mark_eV": -0.7}}, "states_at_the_fermi_level_per_eV_per_atom": 0.35, "mean_states_per_eV_per_atom_in_ranges_from_the_fermi_level": {"−1.5 to 0 eV": 0.44, "−0.3 to 0 eV": 0.35, "0 to 0.3 eV": 0.35, "0 to 1.5 eV": 0.25}, "shares_at_the_fermi_level_percent": {"Si 3p": 58, "Ba 5d": 13, "Pd 4d": 12, "the rest": 17}, "states_at_the_fermi_level_per_eV_per_atom_of_its_element": {"Ba 5d": 0.23, "Pd 4d": 0.2, "Si 3p": 0.34}}, "structure": {"cell": {"a": 4.408, "c": 10.272}, "sites": [["Ba", "2a", 0, 0, 0], ["Pd", "2a", 0, 0, 0.3532], ["Si", "2a", 0, 0, 0.6144], ["Si", "4b", 0, 0.5, 0.2455]], "relaxed_in": "r²SCAN", "starting_structure": "a calculated one from the Materials Project"}, "ground_state": {"method": "r²SCAN", "program": "our DFT code", "energy_above_hull_meV_per_atom": 28, "magnetic_order": "none"}, "notes_on_the_results": {"notes": ["Within 1.5 eV of the Fermi level the density of states, per eV and atom and averaged over about 0.1 eV, is highest (0.57) at −1.15 eV. Within 1.5 eV of the Fermi level it is lowest (0.17) at +0.95 eV."]}, "run_times": {"this_property": ["Our DFT code, r²SCAN single point with density of states, 2 runs (5 atoms, 9×9×9 k-mesh, 16×16×16 k-mesh for the density of states): 26 to 37 s each on 4 vCPUs (AMD EPYC).", "Of these, the runs added for the analysis of the shells (methods run: r²SCAN) used 1.7 vCPU-minutes.", "Of these, the runs added for the analysis of the Fermi level (methods run: r²SCAN) used 2.5 vCPU-minutes.", "A calculation may also rest on runs that weren't added for it."]}}